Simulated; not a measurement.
{"formula": "Ru2MnAl", "space_group": "P4/mmm", "property": "magnetic ground state among collinear orders", "method": {"name": "r²SCAN", "program": "dft", "known_error": "On metals of V to Ni other than oxides and halides in our tests, it told rightly whether a magnet has a net moment or is an antiferromagnet in 82 of 96, made strong magnets' net moments 14% too large on average, and gave moments to 13 of 22 that have no magnetic order. Its competing phases and elements may have used any of our builds. Put on one zero, their energies agreed within 0.13 meV per atom in nine of ten, but about one magnetic run in fifty ended in another state."}, "notes": ["The moments are spins alone, and a site's is that within a sphere whose radius is about 0.4 of its atom's shortest bond.", "Plain r²SCAN's moments in the antiferromagnetic metals that we tested were about right where the measured ones are large, but 1 to 2 μB too high where those are about 2 μB or less. Plain r²SCAN also gives moments, small or large, to many metals that have no magnetic order."], "caution": "Some of these results are doubtful; see the notes after them.", "structure": {"cell": {"a": 4.222, "c": 2.973}, "sites": [["Ru", "2e", 0, 0.5, 0.5], ["Mn", "1a", 0, 0, 0], ["Al", "1c", 0.5, 0.5, 0]], "relaxed_in": "r²SCAN", "starting_structure": "a calculated one from the Open Quantum Materials Database"}, "values": {"magnetic_order": "antiferromagnetic", "kind_of_order_is_decided_in_this_method": true, "net_moment_μB_per_formula_unit": 0.0, "site_moments_μB": {"Mn": [3.32, -3.32]}, "list_of_orders": [{"order": "the ground state's order (spins opposed in all of the Mn–Mn pairs at 2.99 Å and all at 4.21 Å)", "energy_meV_per_magnetic_atom": -10.6}, {"order": "parallel spins", "energy_meV_per_magnetic_atom": 0}, {"order": "spins opposed in half of the Mn–Mn pairs at 2.99 Å and half at 4.21 Å", "energy_meV_per_magnetic_atom": 29}, {"order": "spins opposed in none of the Mn–Mn pairs at 2.99 Å and half at 4.21 Å", "energy_meV_per_magnetic_atom": 29}]}, "ground_state": {"method": "r²SCAN", "program": "dft", "energy_above_hull_meV_per_atom": 24}, "notes_on_the_results": {"notes": ["By their coarse meshes of k-points, the list's energies can be several meV off.", "The crystal lies 24 meV per atom above another structure of this formula, one from the Materials Project in space group Fm-3m.", "Spins are opposed in all of the Mn–Mn pairs at 2.97 Å and in all at 4.22 Å. The spins form alternating (111) layers, 2.1 Å apart.", "This is the lowest state found from nine collinear starts. The list's distances and energies, per Mn, are from rougher runs with fewer k-points, on the structure relaxed from parallel spins. With the two compared states relaxed and with the full k-points, this state lies 14.9 meV per Mn below parallel spins. The list leaves out further states, from +44 up."]}}